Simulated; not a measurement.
{"formula": "BaCrF4", "space_group": "C2/m", "property": "relaxed structure and formation energy", "method": {"name": "r²SCAN+U (U = 1 eV on Cr)", "program": "dft", "known_error": "On oxides and halides with a U in our tests, it missed measured formation enthalpies by 0.03 eV per atom and volumes by 1% on average. Its competing phases and elements may have used any of our builds. Put on one zero, their energies agreed within 0.13 meV per atom in nine of ten, but about one magnetic run in fifty ended in another state."}, "notes": ["A learned potential took the relaxation's first steps, and DFT finished it. No distortion of lower symmetry was looked for, except any that an order of spins or orbitals brings, so the crystal may be unstable against one.", "The hull is built from a list of measured and predicted phases of these elements, in the same method. Most of those were relaxed by a learned potential and then loosely by DFT, which in a few left the potential's cell as it was.", "The energies of the metals with a U, and of O₂, F₂ and Cl₂, each have a shift that is fitted to measured formation enthalpies.", "In our tests on fluorides of Cr and Co, the method favoured the metal's higher valence by about 0.2 eV per metal atom, which bears on the energy above the hull.", "The formation energy is relative to bcc Ba, Cr's fitted energy and F₂'s fitted energy.", "In our tests on five chlorides and bromides, the gap in r²SCAN with a U was up to 1.5 eV too narrow. We have tested no fluoride, whose gap may be several eV too narrow.", "r²SCAN+U can choose the wrong magnetic order, or give one to a crystal that really has none."], "caution": "Some of these results are doubtful; see the notes after them.", "values": {"formation_energy_eV_per_atom": -3.437, "energy_above_hull_meV_per_atom": 75, "band_gap_eV": 3.22, "gap_is_direct": false, "least_direct_gap_eV": 3.63, "density_g_per_cm3": 4.18, "volume_Å3_per_atom": 17.58, "magnetic_order": "ferromagnetic", "kind_of_order_is_decided_in_this_method": false, "net_moment_μB_per_formula_unit": 4.0, "dimensions_of_bonding": 3, "is_polar": false, "nearest_neighbours_Å": {"Cr–F": 1.96, "Ba–F": 2.64}, "neighbours": {"Ba": "8 F (4 at 2.64 and 4 at 2.71 Å) [distorted BaF₈ cube]", "Cr": "4 F at 1.96 Å [CrF₄ square, angles 86 to 94°]", "F": "1 Cr at 1.96 Å and 2 Ba at 2.64 and 2.71 Å"}, "shortest_distances_of_other_pairs_Å": {"Ba–Cr": 3.72}, "lowest_mixture_of_other_formulas": [{"formula": "BaCrF5", "space_group": "P2_12_12_1", "share_of_atoms": 0.778, "formation_energy_eV_per_atom": -3.615, "structure_is_from": "the Materials Project"}, {"formula": "BaF2", "space_group": "Fm-3m", "share_of_atoms": 0.167, "formation_energy_eV_per_atom": -4.197, "structure_is_from": "the Materials Project"}, {"formula": "Cr", "share_of_atoms": 0.056}], "energy_above_that_mixture_meV_per_atom": 75}, "structure": {"cell": {"a": 6.344, "b": 6.127, "c": 5.572, "beta": 103.03}, "sites": [["Ba", "2a", 0, 0, 0], ["Cr", "2d", 0, 0.5, 0.5], ["F", "8j", 0.158, 0.2813, 0.7278]], "relaxed_in": "r²SCAN+U (U = 1 eV on Cr)", "before_relaxation": {"source": "a calculated one from the Alexandria database", "space_group": "C2/m", "cell": {"a": 6.421, "b": 6.166, "c": 5.724, "beta": 103.07}, "sites": [["Ba", "2a", 0, 0, 0], ["Cr", "2d", 0, 0.5, 0.5], ["F", "8j", 0.1597, 0.279, 0.7292]]}}, "notes_on_the_results": {"notes": ["Through its 8 F, Ba shares edges with 4 Ba and 2 Cr, and corners with 4 Cr. Through its 4 F, Cr shares edges with 2 Ba, and corners with 4 Ba.", "Another structure of this formula, one built by analogy with a form of SrCrF₄, in space group I4/mcm, lies 25 meV per atom below the crystal. That structure has a formation energy of −3.462 eV per atom and 16.9 Å³ per atom, and is listed with 12 atoms in its primitive cell. On its own mesh of k-points, that structure's gap is 3.2 eV in r²SCAN+U (a full calculation may find another magnetic order, and a gap that differs by about 1 eV).", "The lowest calculated mixture of competing phases rests on the fitted energy of Cr, with which that metal's compounds are usually off by 0.1 eV for each of its atoms, and seldom by over 0.3. Alloys and other metal-rich compounds of Cr are left out in r²SCAN+U, and one of them might lower the mixture.", "The magnetic order is undecided, since the lowest states are too close to rank with confidence.", "The gap depends on the order: in r²SCAN+U and on the same k-points, another state, with opposed spins and no net moment, has a gap that is 0.21 eV wider.", "Occupations of the d shells' natural orbitals, out of 1 for each spin, with U = 1 eV on Cr: Cr, majority 0.99 × 2, 0.98, 0.92, 0.20 and minority 0.15, 0.06, 0.04 × 3.", "The electrons with a U may settle in several states, and this is the lowest that a search found in this cell.", "The band gap runs from the top of the valence bands at the zone-boundary point k = (0, 0, 0.5) in the majority spin to the bottom of the conduction bands at Γ in the other. The least direct gap within one spin lies at a point near k = (0.01, 0.38, 0.5). Here k is in the reciprocal axes of the conventional cell."]}, "run_times": {"relaxation_and_ground_state": ["The learned potential PET-OMat, first guess at the structure, which DFT may not use (6 atoms): 14 s on 4 vCPUs (AMD EPYC).", "r²SCAN+U single point, 19 runs (spin-polarised): from 6 s (6 atoms, 45 k-points, light settings) to 27 s (6 atoms, 384 k-points) on 4 vCPUs (AMD EPYC), summing to 3.6 min.", "r²SCAN+U single point, 3 runs (spin-polarised): from 10 s (24 atoms, 24 k-points, light settings) to 23 s (24 atoms, 96 k-points) on 16 vCPUs (AMD EPYC), summing to 47 s.", "r²SCAN+U search for the lowest filling of the orbitals, 2 runs (6 atoms, 30 k-points, spin-polarised, light settings): 6 s each on 4 vCPUs (AMD EPYC).", "r²SCAN+U relaxation (6 atoms, 75 k-points, spin-polarised, 6 steps): 12 s on 4 vCPUs (AMD EPYC).", "r²SCAN+U single point with band energies (6 atoms, 384 k-points, bands at 203 k-points, spin-polarised): 20 s on 16 vCPUs (AMD EPYC).", "r²SCAN+U single point with band energies, 2 runs (6 atoms, 384 k-points, spin-polarised): 23 s (bands at 15 k-points) and 27 s (bands at 35 k-points) on 4 vCPUs (AMD EPYC).", "Together these used 38 vCPU-minutes."]}}